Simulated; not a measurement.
{"formula": "C11H9N3", "space_group": "P-1", "property": "refractive index and optical absorption", "method": {"name": "r²SCAN+rVV10 by independent particles, moved to HSE06's gap, without excitons, local fields, phonons or spin–orbit coupling", "program": "dft", "known_error": "In our tests on three crystals of molecules or rare-gas atoms the refractive index was 6 to 9% too high, partly because their relaxed cells are denser than the measured ones."}, "notes": ["Local fields, which are strong in a molecule or a molecular ion, would lower the index most along its bonds, and can halve the birefringence.", "The onsets rest on HSE06's gap, which is too narrow in such crystals, and leave out excitons, which lower a real edge and so take back much of that error, or reverse it. In our two tests, that gap lay 0.3 and 0.4 eV above the measured edge of absorption.", "Coordinates of k are in the reciprocal axes of the conventional cell.", "The remaining notes are on the crystal's structure and ground state.", "In a crystal of molecules, the gap in r²SCAN+rVV10 was typically 35 to 45% narrower than by G₀W₀ in our tests."], "structure": {"cell": {"a": 7.853, "b": 8.035, "c": 7.862, "alpha": 83.84, "beta": 76.76, "gamma": 64.35}, "sites": [["C", "2i", 0.0264, 0.2164, 0.4452], ["C", "2i", 0.0513, 0.0783, 0.1534], ["C", "2i", 0.0493, 0.3477, 0.6986], ["C", "2i", 0.1357, 0.2527, 0.5451], ["C", "2i", 0.1515, 0.5907, 0.2363], ["C", "2i", 0.1765, 0.7203, 0.4883], ["C", "2i", 0.2395, 0.4977, 0.0752], ["C", "2i", 0.2625, 0.0012, 0.0509], ["C", "2i", 0.2622, 0.6259, 0.3307], ["C", "2i", 0.297, 0.7565, 0.574], ["C", "2i", 0.3199, 0.0475, 0.2092], ["H", "2i", 0.0091, 0.0229, 0.8076], ["H", "2i", 0.0521, 0.8012, 0.9039], ["H", "2i", 0.1357, 0.376, 0.7712], ["H", "2i", 0.2895, 0.2066, 0.4962], ["H", "2i", 0.2847, 0.0803, 0.9335], ["H", "2i", 0.3267, 0.8553, 0.0193], ["H", "2i", 0.382, 0.1477, 0.1864], ["H", "2i", 0.4155, 0.5816, 0.2808], ["H", "2i", 0.4092, 0.9283, 0.2796], ["N", "2i", 0.1154, 0.1256, 0.2952], ["N", "2i", 0.3105, 0.4232, 0.9417], ["N", "2i", 0.4012, 0.7858, 0.6368]], "relaxed_in": "r²SCAN+rVV10", "starting_structure": "a measured one from the Crystallography Open Database"}, "values": {"refractive_index_at_long_wavelengths": 1.86, "electronic_permittivity": 3.47, "refractive_index_at_589_nm": 1.95, "refractive_index_at_589_nm_by_polarisation": {"at 35° from b": 1.53, "at 9° from a": 1.93, "at 29° from c": 2.31}, "birefringence_at_long_wavelengths": 0.643, "birefringence_at_589_nm": 0.782, "abbe_number": 11, "onset_of_direct_absorption_at_1_per_μm_eV": 3.53, "onset_above_band_gap_eV": 0.05, "onset_of_direct_absorption_at_10_per_μm_eV": 3.56, "direct_absorption_at_589_nm_per_μm": 0, "efficiency_of_an_ideal_solar_cell_0.5_μm_thick_by_direct_absorption_percent": 1.1}, "ground_state": {"method": "r²SCAN+rVV10", "program": "dft", "energy_above_hull_meV_per_atom": 281, "magnetic_order": "none"}, "notes_on_the_results": {"notes": ["Every transition is moved up by 0.74 eV, which makes the least direct gap 3.53 eV, as in HSE06. The band gap in HSE06 is 3.48 eV, and without phonons nothing is absorbed between the two.", "The transition across r²SCAN+rVV10's least direct gap, at a point near k = (0.08, −0.28, 0.18), is weak: its Kane energy 2|p|²/m is 0.44 eV, as a mean over polarisations. The first transition at that point whose mean Kane energy is 1 eV or more lies 0.45 eV higher. But absorption is strong just above that gap, so the transition across the least direct gap doesn't describe the edge.", "Some polarisation reaches 1 per μm at 3.53 eV, and at 3.62 eV all of them do, a spread of 0.08 eV. The first polarisation lies at 31° from a and the last at 11° from b, 86° apart.", "Up to 11 eV, the mean ε₂, smoothed by 0.1 eV, has peaks of 7.6 at 4.1 eV, 4.0 at 5.5 eV and 2.6 at 8.9 eV.", "The remaining notes are on the crystal's structure and ground state.", "Its volume ends 6% smaller than in the measured structure from which it began. The calculation leaves out thermal and zero-point expansion."]}, "run_times": {"this_property": ["HSE06 single point with band energies (46 atoms, 3×3×3 k-mesh, bands at 10 k-points): 24 s on 32 vCPUs (AMD EPYC).", "r²SCAN+rVV10 single point with independent-particle optics (46 atoms, 48 k-points, 176 bands, k·p interpolation between the k-points): 33 s on 16 vCPUs (AMD EPYC).", "r²SCAN+rVV10 single point with independent-particle optics (46 atoms, 48 k-points, 1 k-point for the optics, 64 empty bands): 29 s on 16 vCPUs (AMD EPYC).", "Together these used 29 vCPU-minutes."]}}